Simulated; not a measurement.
{"formula": "La2NiIr3Sb4", "space_group": "P-4m2", "property": "Mössbauer parameters", "of": {"nucleus": "121Sb"}, "method": {"name": "r²SCAN", "program": "dft", "known_error": "In our tests its isomer shifts missed 16 measured ones by 0.5 mm/s on average, and its quadrupole couplings missed 83 measured ones of various elements, three of them Sb's, by 10% in the median."}, "notes": ["The parameters are for atoms at rest. Velocities are for the γ ray of 37.13 keV. The coupling is eQVzz, for the ground level's tabulated quadrupole moment Q of −543 mb (Stone, IAEA, INDC(NDS)-0833, 2021). A site's number counts its element's sites in the structure's order.", "The isomer shift is against InSb, from the density at the nucleus by a straight line that is fitted to the measured shifts of 16 sites. In our tests that line put InSb itself at +0.47 mm/s, and not at zero. How well it ranks similar crystals hasn't been tested.", "Spin–orbit coupling is left out, which can move the gradients at and beside Ir and Sb. In our tests it moved some heavy elements' by next to nothing, and Bi's in Bi₂Se₃ by over half."], "structure": {"cell": {"a": 4.593, "c": 10.29}, "sites": [["La", "2g", 0, 0.5, 0.2435], ["Ni", "1a", 0, 0, 0], ["Ir", "1b", 0.5, 0.5, 0], ["Ir", "2g", 0, 0.5, 0.6214], ["Sb", "1c", 0.5, 0.5, 0.5], ["Sb", "1d", 0, 0, 0.5], ["Sb", "2g", 0, 0.5, 0.8753]], "relaxed_in": "r²SCAN", "starting_structure": "a calculated one from the Alexandria database"}, "values": {"sites": {"Sb1": {"isomer_shift_mm_per_s": 1.99, "quadrupole_coupling_mm_per_s": 4.8, "Vzz_1e21_V_per_m2": -11.0, "asymmetry": 0, "Vzz_axis": "along c"}, "Sb2": {"isomer_shift_mm_per_s": 2.1, "quadrupole_coupling_mm_per_s": 4.77, "Vzz_1e21_V_per_m2": -10.9, "asymmetry": 0, "Vzz_axis": "along c"}, "Sb3": {"isomer_shift_mm_per_s": 2.39, "quadrupole_coupling_mm_per_s": -0.84, "Vzz_1e21_V_per_m2": 1.92, "asymmetry": 0.73, "Vzz_axis": "at right angles to c"}}, "mean_isomer_shift_mm_per_s": 2.22}, "ground_state": {"method": "r²SCAN", "program": "dft", "energy_above_hull_meV_per_atom": 26, "magnetic_order": "none"}, "notes_on_the_results": {"notes": ["By Löwdin's projections, Sb1's valence shell holds 1.53 s and 3.34 p electrons, of which the p orbital along the axis of Vzz holds 1.22 electrons, and the two across it 1.06 each on average; Sb2's valence shell holds 1.52 s and 3.35 p electrons, of which the p orbital along the axis of Vzz holds 1.22 electrons, and the two across it 1.06 each on average; Sb3's valence shell holds 1.54 s and 3.55 p electrons, of which the p orbital along the axis of Vzz holds 1.22 electrons, and the two across it 1.17 each on average. These counts move charge from anions to cations, so they compare only between sites with like neighbours, and to about 0.03 electron. In our tests an imbalance of under 0.2 electron followed the gradient poorly. In a few test crystals an s electron was worth about −19 mm/s of shift, and a p electron +1."]}, "run_times": {"this_property": ["r²SCAN single point with electric field gradients, 2 runs (10 atoms): 25 s (968 k-points) and 40 s (1,800 k-points) on 16 vCPUs (AMD EPYC).", "r²SCAN single point (10 atoms, 432 k-points): 65 s on 4 vCPUs (AMD EPYC).", "Together these used 22 vCPU-minutes."]}}